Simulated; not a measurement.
{"formula": "NaLi2InBr6", "space_group": "R3", "property": "orbital make-up of the electronic states", "method": {"name": "r²SCAN+rVV10, with Löwdin's projections of the states", "program": "our DFT code", "known_error": "In our tests on 61 crystals, our DFT code and VASP agreed within 0.05 eV on a centre and 1 point on a share nine times in ten, but another choice of orbitals often changes a share by 10 to 60% of itself, and typically moves a centre by 0.1 eV, or by 0.3 for an early metal's d and 0.7 for a metal's p."}, "notes": ["Our DFT code projects the states on free atoms' orbitals, made orthogonal by Löwdin's method, and our own script averages over energy, so counts and shares are approximate.", "A shell's centre is the mean energy of the middle 80% of its filled states, over all its element's atoms, and its marks are the means around their 10% and 90% points. Its count includes its share of the bonds, so a formally empty shell has one too.", "Energies are from the valence-band top, and states are counted down to −17 eV. A shell may have gaps between its marks, so its centre is a mean and needn't be a level. Weight in a distant band can pull a mark far out, and the centre too.", "The shares of the highest filled and the lowest empty state are means over any states that are degenerate with them. Those within 0.3 eV can differ, since a flatter band nearby can outweigh that state.", "The rest of the states lies in shells that aren't named, such as most elements' outer s, or in no orbital, as between the atoms. Most metals' empty p shells aren't projected on, so their neighbours' counts and shares take in part of that weight.", "These states are calculated without spin–orbit coupling, which would split Br 4p and In 5p.", "The remaining notes are on the crystal's structure and ground state.", "The gap of a halide in r²SCAN+rVV10 is typically 25 to 35% too narrow, by our tests."], "values": {"filled_shells": {"In 5s": {"electrons_per_atom": 0.9, "centre_eV": -5.37, "lower_mark_eV": -12.9, "upper_mark_eV": -4.5}, "In 5p": {"electrons_per_atom": 1.5, "centre_eV": null, "lower_mark_eV": null, "upper_mark_eV": -1.8}, "Br 4p": {"electrons_per_atom": 5.5, "centre_eV": -1.19, "lower_mark_eV": -2.8, "upper_mark_eV": -0.2}}, "shares_within_0.3_eV_of_the_valence_band_top_percent": {"Br 4p": 99, "the rest": 1}, "shares_within_0.3_eV_of_the_conduction_band_bottom_percent": {"In 5s": 47, "Br 4p": 39, "the rest": 13}, "shares_of_the_highest_filled_state_percent": {"Br 4p": 99, "the rest": 1}, "shares_of_the_lowest_empty_state_percent": {"In 5s": 41, "Br 4p": 31, "the rest": 28}}, "structure": {"cell": {"a": 6.86, "c": 19.002}, "sites": [["Na", "3a", 0, 0, 0], ["Li", "3a", 0, 0, 0.1916], ["Li", "3a", 0, 0, 0.6973], ["In", "3a", 0, 0, 0.5096], ["Br", "9b", 0.0037, 0.341, 0.7695], ["Br", "9b", 0.0403, 0.6945, 0.2651]], "relaxed_in": "r²SCAN+rVV10", "starting_structure": "a calculated one from the Alexandria database"}, "ground_state": {"method": "r²SCAN+rVV10", "program": "our DFT code", "energy_above_hull_meV_per_atom": 20, "magnetic_order": "none"}, "notes_on_the_results": {"notes": ["Part of In 5p lies far down, among the s bands, which pull its lower mark down to −13.6 eV, and can pull its centre too, which comes out at −6.04 eV, so neither is given as a value."]}, "run_times": {"this_property": ["Our DFT code, r²SCAN+rVV10 single point with density of states (10 atoms, 5×5×5 k-mesh, 10×10×10 k-mesh for the density of states): 48 s on 16 vCPUs (Intel Xeon)."]}}